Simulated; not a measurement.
{"title": "First ligand exchange, on α-cristobalite SiO₂(101) with 4.9 single silanols per nm²: NiCp₂ binds at O–H and loses Cp as CpH", "sort": "first ligand exchange", "process": "Steps of this sort occur in a precursor's half-cycle of atomic layer deposition. These molecules and this surface are one of many combinations that were calculated for comparison, and need not be a working process.", "equation": "O–H* + NiCp₂ → O–Ni(C₅H₅)* + CpH", "notation": "A star marks what is bound to the surface. Cp is cyclopentadienyl.", "surface": "α-cristobalite SiO₂(101) with 4.9 single silanols per nm²", "molecules": ["NiCp₂, bis(cyclopentadienyl)nickel", "CpH, cyclopentadiene"], "series": [{"series": "on several surfaces: NiCp₂ binds at X–H and loses Cp as CpH", "what_changes": "the surface", "here": "α-cristobalite SiO₂(101) with 4.9 single silanols per nm²"}, {"series": "on α-cristobalite SiO₂(101) with 4.9 single silanols per nm²: M(C₅H₅)₂ binds at O–H and loses Cp as CpH", "what_changes": "the central atom M", "here": "Ni"}, {"series": "on α-cristobalite SiO₂(101) with 4.9 single silanols per nm²: NiL₂ binds at O–H and loses L as HL", "what_changes": "the ligand L", "here": "Cp"}], "method": {"slab": "The slab was cut from the bulk crystal, with two sheets of tetrahedra. Its lowest layers are held at the bulk's places, and their cut bonds are capped with H. Its top was annealed with the learned potential PET-MAD-S 1.6, and r²SCAN+rVV10 then chose among several forms. The cell has r²SCAN+rVV10's own lattice constants. For this record DFT relaxed all but the 40 held atoms of the slab's 112 (Si₃₂H₁₆O₆₄), in a periodic cell of 12.86 by 12.86 Å at 99° (1.63 nm²) that is 27.5 Å high.", "dft": "Plane-wave PAW DFT in our DFT code, with a cutoff of 540 eV (around which the plane waves fade out), the Γ point alone, Gaussian smearing of 0.01 eV and a dipole correction. Each gas is one molecule in a box, at the same cutoff. Structures were converged on r²SCAN+rVV10's own forces, to 0.03 eV/Å unless a doubt says otherwise, by our optimiser, in which a learned potential only chooses the next point. Each energy is then a single point with a search for lower electronic states, magnetic ones included. The values in HSE06-D3(BJ), rev-vdW-DF2 and RPBE are such single points on r²SCAN+rVV10's structures, and not those methods' own minima or saddles. RPBE has no dispersion term, so can put a state that dispersion binds, as it does a large adsorbed molecule, far too high.", "search": "Paths were searched with the potential PET-MAD (PET-MAD-S 1.6, learned from r²SCAN without spin), with D3(BJ) added. From 16 choices of reacting atoms it relaxed 220 poses with the bonds half made, tried to climb from 33 of them to saddles, and drove the bonds from 20 other starts, and found 45 paths, repeats included. The choices were of these sorts: at an OH bonded to one Si, with that group's own hydrogen; at an OH bonded to one Si, with the proton of a neighbour, an OH bonded to one Si; at an OH bonded to one Si, with that group's own hydrogen, from a start that also touches an OH bonded to one Si. A second learned potential made 185 further searches for saddles and relaxed 200 poses of the adsorbed gas. The path that is given began as the second potential's proposal. 8 of the lowest paths were then tried in DFT. The record gives one that runs downhill from the gas if there is one, and otherwise the lowest, preferring those without side reactions. Each saddle has a negative curvature in DFT, and was followed down on both sides. A lower path, or another reaction altogether, may exist. Any barrier between the gas and the path's start wasn't searched for in DFT.", "zero_point_terms": "They are harmonic, from the vibrations of 17 atoms at and around the reacting bonds, with all the others held. Each is for r²SCAN+rVV10's own states, and needn't suit a method whose value is between others. None is given for a value whose free molecule isn't wholly among those atoms.", "warnings": "The optimiser's points go through the program's interface for dynamics, which can warn of a trajectory's energy whenever the search jumps to an unrelated structure. A real change of electronic state at a given structure shows against its single point, and is then listed as a doubt."}, "known_errors": ["This sort of step missed our check against measurements. Against 4 measured apparent activation energies, of silanes with silica's OH and of water with Al–CH₃, with zero-point terms added, r²SCAN+rVV10 was off by 0.27 eV on average (31% of their mean size), and too low in 2. On the same structures the error was 0.26 eV (30%) in HSE06-D3(BJ), 0.28 eV (33%) in rev-vdW-DF2, 0.48 eV (56%) in RPBE. Of 5 differences over 0.3 eV between those cases, r²SCAN+rVV10 had the right sign in 3, and was off by 0.45 eV (55%) on average. One reference was measured in supercritical CO₂, and one is our slope through two measured rates. No barrier of a metal precursor, or on a nitride, was checked. As a rough test of energies, one molecule's ligand exchanges in r²SCAN+rVV10 released this share of a whole cycle's measured heat, which includes the film's condensation: 72% for Al₂O₃.", "In 97 random steps of this kind, searched with one potential, a second search with twice the tries found a path more than 0.1 eV lower, or one with no barrier, in 16, where barriers averaged 0.9 eV. Three slower ones hadn't ended, and neither search can find a mechanism that wasn't among its routes.", "On our structures, mostly of non-metals, VASP's single points repeated 133 of r²SCAN+rVV10's barriers to 0.008 eV on average (1% of their mean size), and 159 reaction energies to 0.012 eV (1%). A finer k-mesh moved such values by under 0.01 eV on average (under 1%), and by 0.17 eV at most.", "Energies are electronic ones, extrapolated to no smearing, with no zero-point, thermal or entropy terms and no spin–orbit coupling. They hold for this slab and coverage, and the slab's size wasn't varied for this case."], "reacting_bonds": {"site_and_mechanism": "at an OH bonded to one Si, with that group's own hydrogen, from a start that also touches an OH bonded to one Si (as the search began, since a pair that it drew together doesn't meet on the path)", "bonds_to_form": ["H109–C124", "Ni113–O105"], "bonds_to_break": ["O105–H109"], "pairs_that_the_search_drew_together": ["Ni113–O98"], "bonds_free_to_break_or_stay": ["Ni113–C124", "Ni113–C125", "Ni113–C126", "Ni113–C127", "Ni113–C128"]}, "outcome": "Two saddles were found on the path. The path's largest rise is from the path's start to the products apart.", "values": [{"quantity": "barrier", "definition": "The energy of saddle 2 less that of the path's start. It's the path's largest rise from a minimum to a later saddle.", "eV": {"r²SCAN+rVV10": 1.01, "HSE06-D3(BJ)": 1.0, "rev-vdW-DF2": 1.03, "RPBE": 1.33}, "agreement": "The slab's 3 methods with dispersion span 0.03 eV, or 3% of r²SCAN+rVV10's value.", "zero_point_term_to_add_eV": {"r²SCAN+rVV10": -0.14}}, {"quantity": "saddle's energy from the gas", "definition": "The energy of saddle 2 less that of the reactants apart. It's negative where the saddle lies below the gas's level.", "eV": {"r²SCAN+rVV10": 0.34, "HSE06-D3(BJ)": 0.29, "rev-vdW-DF2": 0.46, "RPBE": 1.5}, "agreement": "The slab's 3 methods with dispersion agree on the sign, and span 0.17 eV, or 50% of r²SCAN+rVV10's value. RPBE, without dispersion, has the same sign as r²SCAN+rVV10."}, {"quantity": "reverse barrier", "definition": "The energy of saddle 2 less that of the path's end. It's the largest such rise on the way back from the path's end.", "eV": {"r²SCAN+rVV10": 0.55, "HSE06-D3(BJ)": 0.54, "rev-vdW-DF2": 0.58, "RPBE": 0.65}, "agreement": "The slab's 3 methods with dispersion span 0.04 eV, or 7% of r²SCAN+rVV10's value.", "zero_point_term_to_add_eV": {"r²SCAN+rVV10": -0.15}}, {"quantity": "largest rise", "definition": "Each method's own largest rise from one state to a later one, between the reactants and the products, among the states that it calculated. In r²SCAN+rVV10 it's from the path's start to the products apart.", "eV": {"r²SCAN+rVV10": 1.29, "HSE06-D3(BJ)": 1.13, "rev-vdW-DF2": 1.15, "RPBE": 1.5}, "agreement": "The slab's 3 methods with dispersion span 0.16 eV, or 12% of r²SCAN+rVV10's value.", "zero_point_term_to_add_eV": {"r²SCAN+rVV10": -0.04}}, {"quantity": "adsorption energy", "definition": "The energy of the path's start less that of the reactants apart. It's negative where the gas binds, before it reacts. Only places near the reacting sites were searched.", "eV": {"r²SCAN+rVV10": -0.67, "HSE06-D3(BJ)": -0.71, "rev-vdW-DF2": -0.57, "RPBE": 0.17}, "agreement": "The slab's 3 methods with dispersion agree on the sign, and span 0.14 eV, or 21% of r²SCAN+rVV10's value. RPBE, without dispersion, has the opposite sign to r²SCAN+rVV10."}, {"quantity": "reaction energy", "definition": "The energy of the products apart less that of the reactants apart. It's negative where the step releases energy. The surface after was relaxed from this path's end, and may not be in its lowest form.", "eV": {"r²SCAN+rVV10": 0.62, "HSE06-D3(BJ)": 0.42, "rev-vdW-DF2": 0.58, "RPBE": 0.69}, "agreement": "The slab's 3 methods with dispersion agree on the sign, and span 0.20 eV, or 32% of r²SCAN+rVV10's value. RPBE, without dispersion, has the same sign as r²SCAN+rVV10."}, {"quantity": "reaction energy to the lowest product found", "definition": "The same equation's energy, to the lowest product of a separate search over sites and conformers, which a learned potential proposed and DFT relaxed. No path to that product was calculated. This case's series take this value. Its route or site, before it relaxed: at an OH bonded to one Si, with the proton of a neighbour, an OH bonded to one Si. In it O97 is bonded to H109 and Si73; O105 is bonded to Si81 and Ni113; H109 is bonded to O97; Ni113 is bonded to O105, C124, C128, C125, C127 and C126.", "eV": {"r²SCAN+rVV10": 0.43, "HSE06-D3(BJ)": 0.24, "rev-vdW-DF2": 0.38, "RPBE": 0.49}, "agreement": "The slab's 3 methods with dispersion agree on the sign, and span 0.19 eV, or 44% of r²SCAN+rVV10's value. RPBE, without dispersion, has the same sign as r²SCAN+rVV10."}, {"quantity": "reaction energy before anything leaves", "definition": "The energy of the path's end less that of the reactants apart.", "eV": {"r²SCAN+rVV10": -0.21, "HSE06-D3(BJ)": -0.25, "rev-vdW-DF2": -0.13, "RPBE": 0.86}, "agreement": "The slab's 3 methods with dispersion agree on the sign, and span 0.12 eV, or 57% of r²SCAN+rVV10's value. RPBE, without dispersion, has the opposite sign to r²SCAN+rVV10."}, {"quantity": "desorption energy of what leaves", "definition": "The energy of the products apart less that of the path's end. It includes the surface's relaxation afterwards, and no barrier to it was searched for.", "eV": {"r²SCAN+rVV10": 0.83, "HSE06-D3(BJ)": 0.68, "rev-vdW-DF2": 0.7, "RPBE": -0.17}, "agreement": "The slab's 3 methods with dispersion agree on the sign, and span 0.15 eV, or 18% of r²SCAN+rVV10's value. RPBE, without dispersion, has the opposite sign to r²SCAN+rVV10.", "zero_point_term_to_add_eV": {"r²SCAN+rVV10": -0.04}}], "rate_constants": {"about": "log₁₀ of rates in s⁻¹ over one saddle at one site, by harmonic transition-state theory. Each takes its method's energies, and r²SCAN+rVV10's quantum vibrations of the atoms that the zero-point terms cover, with those under 50 cm⁻¹ raised to that. The spread is that of the methods with dispersion. It isn't the whole error, since tunnelling, other paths, anharmonic motion and the other atoms' entropy are left out. None is given where a barrier is too low for the theory, or from a molecule that the method binds by under 3kT. They haven't been checked against measurements, and aren't rates of growth or etching.", "tables": [{"of": "From the path's start over saddle 2. The molecule can desorb instead, so this doesn't rank gases by how readily they react. The products lie above this saddle, so the whole step can be far slower.", "rates": [{"celsius": 100, "log10_per_second": {"r²SCAN+rVV10": 0.4, "HSE06-D3(BJ)": 0.6, "rev-vdW-DF2": 0.2, "RPBE": null}, "spread_in_decades": 0.4}, {"celsius": 200, "log10_per_second": {"r²SCAN+rVV10": 2.8, "HSE06-D3(BJ)": 3.0, "rev-vdW-DF2": 2.7, "RPBE": null}, "spread_in_decades": 0.3}, {"celsius": 300, "log10_per_second": {"r²SCAN+rVV10": 4.5, "HSE06-D3(BJ)": 4.6, "rev-vdW-DF2": 4.3, "RPBE": null}, "spread_in_decades": 0.3}, {"celsius": 400, "log10_per_second": {"r²SCAN+rVV10": 5.6, "HSE06-D3(BJ)": 5.7, "rev-vdW-DF2": 5.5, "RPBE": null}, "spread_in_decades": 0.2}]}, {"of": "Backwards from the path's end over saddle 2. The molecule can desorb instead, so this doesn't rank gases by how readily they react.", "rates": [{"celsius": 100, "log10_per_second": {"r²SCAN+rVV10": 7.1, "HSE06-D3(BJ)": 7.2, "rev-vdW-DF2": 6.7, "RPBE": null}, "spread_in_decades": 0.5}, {"celsius": 200, "log10_per_second": {"r²SCAN+rVV10": 8.3, "HSE06-D3(BJ)": 8.4, "rev-vdW-DF2": 8.0, "RPBE": null}, "spread_in_decades": 0.4}, {"celsius": 300, "log10_per_second": {"r²SCAN+rVV10": 9.1, "HSE06-D3(BJ)": 9.2, "rev-vdW-DF2": 8.8, "RPBE": null}, "spread_in_decades": 0.4}, {"celsius": 400, "log10_per_second": {"r²SCAN+rVV10": 9.7, "HSE06-D3(BJ)": 9.7, "rev-vdW-DF2": 9.4, "RPBE": null}, "spread_in_decades": 0.3}]}]}, "notes": ["rev-vdW-DF2's values are less sure, since the program warned of saddle 2 and the path's end (changed spin).", "In rev-vdW-DF2 the atoms' moments differ much from r²SCAN+rVV10's in saddle 2 and the path's end.", "RPBE's values are less sure, since the program warned of the path's end (changed spin).", "In RPBE the atoms' moments differ much from r²SCAN+rVV10's in the path's end."], "states": {"about": "All of these are r²SCAN+rVV10's, unless a key names another method. An atom's number is its place in the cell, and a bonded neighbour is any atom within about 1.3 times the sum of the covalent radii, which at a saddle can be a mere contact. Energies count from the surface before the step, with any arriving gas far away. An imaginary wavenumber is from DFT's curvature along a direction that the optimiser's model gave, so its size is a lower limit. Stiff vibrations are the harmonic ones above 1300 cm⁻¹, of the atoms around the reacting bonds alone. Atoms' moments are Hirshfeld's. A slab's gap and edges are those of the whole thin slab at its k-points, surface states and underside included, so they aren't the material's own. Where a molecule has no bound empty level, its LUMO is a state of its box. The dipole is the whole cell's, and is positive where its positive end is on top.", "in_order": [{"state": "the surface before the step", "is": "a minimum", "lengths_Å": {"O105–H109": 0.96}, "stiff_vibrations_per_cm": [3731, 3802], "bonded_neighbours_Å": {"O98": "H102 0.97, Si74 1.63", "O105": "H109 0.96, Si81 1.63", "H109": "O105 0.96"}, "bader_charges_e": {"O98": -1.46, "O105": -1.45, "H109": 0.62}, "gap_eV": {"r²SCAN+rVV10": 6.72, "HSE06-D3(BJ)": 7.77}, "band_edges_from_the_vacuum_eV": {"r²SCAN+rVV10": {"highest_filled": -8.31, "lowest_empty": -1.59}, "HSE06-D3(BJ)": {"highest_filled": -9.17, "lowest_empty": -1.4}}, "dipole_e_Å": -0.08}, {"state": "the arriving gas", "is": "a molecule of NiC₁₀H₁₀", "lengths_Å": {"Ni113–C124": 2.17, "Ni113–C125": 2.17, "Ni113–C126": 2.17, "Ni113–C127": 2.17, "Ni113–C128": 2.17}, "bonded_neighbours_Å": {"Ni113": "10 C at 2.17 to 2.17", "C124": "H129 1.08, C125 1.42, C128 1.42, Ni113 2.17", "C125": "H130 1.08, C124 1.42, C126 1.42, Ni113 2.17", "C126": "H131 1.08, C127 1.42, C125 1.42, Ni113 2.17", "C127": "H132 1.08, C128 1.42, C126 1.42, Ni113 2.17", "C128": "H133 1.08, C127 1.42, C124 1.42, Ni113 2.17"}, "bader_charges_e": {"Ni113": 0.83, "C124": -0.12, "C125": -0.12, "C126": -0.12, "C127": -0.12, "C128": -0.12}, "moments_muB": {"molecule": 2.0, "Ni113": 1.23}, "homo_lumo_gap_eV": {"r²SCAN+rVV10": 1.9, "HSE06-D3(BJ)": 3.51}}, {"state": "the path's start", "is": "a minimum", "energy_eV": -0.67, "lengths_Å": {"H109–C124": 4.74, "Ni113–O105": 4.52, "O105–H109": 0.96, "Ni113–O98": 5.72, "Ni113–C124": 2.16, "Ni113–C125": 2.17, "Ni113–C126": 2.17, "Ni113–C127": 2.16, "Ni113–C128": 2.15}, "bonded_neighbours_Å": {"O98": "H102 0.97, Si74 1.64", "O105": "H109 0.96, Si81 1.63", "H109": "O105 0.96", "Ni113": "10 C at 2.14 to 2.19", "C124": "H129 1.08, C125 1.42, C128 1.42, Ni113 2.16", "C125": "H130 1.08, C126 1.42, C124 1.42, Ni113 2.17", "C126": "H131 1.08, C125 1.42, C127 1.42, Ni113 2.17", "C127": "H132 1.08, C126 1.42, C128 1.42, Ni113 2.16", "C128": "H133 1.08, C124 1.42, C127 1.42, Ni113 2.15"}, "bader_charges_e": {"O98": -1.45, "O105": -1.45, "H109": 0.62, "Ni113": 0.84, "C124": -0.12, "C125": -0.12, "C126": -0.12, "C127": -0.12, "C128": -0.12, "sum over the atoms from the gas": 0.04}, "moments_muB": {"cell": 2.0, "Ni113": 1.23}, "gap_eV": {"r²SCAN+rVV10": 1.89, "HSE06-D3(BJ)": 3.51}, "dipole_e_Å": 0.13}, {"state": "saddle 1", "is": "a saddle", "energy_eV": 0.01, "lengths_Å": {"H109–C124": 2.65, "Ni113–O105": 2.76, "O105–H109": 0.96, "Ni113–O98": 4.36, "Ni113–C124": 2.72, "Ni113–C125": 3.02, "Ni113–C126": 2.67, "Ni113–C127": 2.06, "Ni113–C128": 2.09}, "angles_deg": {"O105–H109–C124": 107, "Ni113–C124–H109": 74, "H109–O105–Ni113": 111, "C124–Ni113–O105": 68, "C125–Ni113–O105": 62, "C126–Ni113–O105": 83, "C127–Ni113–O105": 112, "C128–Ni113–O105": 99}, "imaginary_wavenumber_per_cm": 54, "bonded_neighbours_Å": {"O98": "H102 0.97, Si74 1.63", "O105": "H109 0.96, Si81 1.62", "H109": "O105 0.96", "Ni113": "C127 2.06, C128 2.09, C118 2.14, C114 2.15, C117 2.16, C116 2.17, C115 2.17", "C124": "H129 1.08, C125 1.40, C128 1.42", "C125": "H130 1.08, C124 1.40, C126 1.41", "C126": "H131 1.08, C125 1.41, C127 1.42", "C127": "H132 1.08, C126 1.42, C128 1.44, Ni113 2.06", "C128": "H133 1.08, C124 1.42, C127 1.44, Ni113 2.09"}, "bader_charges_e": {"O98": -1.47, "O105": -1.47, "H109": 0.63, "Ni113": 0.84, "C124": -0.07, "C125": -0.08, "C126": -0.1, "C127": -0.16, "C128": -0.16}, "moments_muB": {"cell": 2.0, "Ni113": 1.25, "C124": 0.13, "C126": 0.13}, "gap_eV": {"r²SCAN+rVV10": 1.63, "HSE06-D3(BJ)": 2.91}, "dipole_e_Å": 0.1}, {"state": "intermediate 1", "is": "a minimum", "energy_eV": -0.13, "lengths_Å": {"H109–C124": 2.19, "Ni113–O105": 2.15, "O105–H109": 0.98, "Ni113–O98": 4.3, "Ni113–C124": 2.97, "Ni113–C125": 3.35, "Ni113–C126": 2.94, "Ni113–C127": 2.13, "Ni113–C128": 2.15}}, {"state": "saddle 2", "is": "a saddle", "energy_eV": 0.34, "lengths_Å": {"H109–C124": 1.35, "Ni113–O105": 1.98, "O105–H109": 1.28, "Ni113–O98": 4.19, "Ni113–C124": 3.03, "Ni113–C125": 3.47, "Ni113–C126": 3.06, "Ni113–C127": 2.27, "Ni113–C128": 2.28}, "angles_deg": {"O105–H109–C124": 156, "Ni113–C124–H109": 52, "H109–O105–Ni113": 94, "C124–Ni113–O105": 57, "C125–Ni113–O105": 60, "C126–Ni113–O105": 80, "C127–Ni113–O105": 101, "C128–Ni113–O105": 84}, "imaginary_wavenumber_per_cm": 1151, "bonded_neighbours_Å": {"O98": "H102 0.97, Si74 1.63", "O105": "Si81 1.60, Ni113 1.98", "H109": "C124 1.35", "Ni113": "O105 1.98, C118 2.16, C117 2.17, C114 2.17, C116 2.19, C115 2.20, C127 2.27, C128 2.28", "C124": "H129 1.08, H109 1.35, C125 1.44, C128 1.45", "C125": "H130 1.08, C126 1.38, C124 1.44", "C126": "H131 1.08, C125 1.38, C127 1.43", "C127": "H132 1.08, C128 1.40, C126 1.43, Ni113 2.27", "C128": "H133 1.08, C127 1.40, C124 1.45, Ni113 2.28"}, "bader_charges_e": {"O98": -1.48, "O105": -1.47, "H109": 0.45, "Ni113": 0.95, "C124": -0.17, "C125": -0.05, "C126": -0.09, "C127": -0.13, "C128": -0.13}, "moments_muB": {"cell": 2.0, "Ni113": 1.37}, "gap_eV": {"r²SCAN+rVV10": 1.11, "HSE06-D3(BJ)": 2.76}, "dipole_e_Å": 0.4}, {"state": "the path's end", "is": "a minimum", "energy_eV": -0.21, "lengths_Å": {"H109–C124": 1.09, "Ni113–O105": 1.87, "O105–H109": 2.51, "Ni113–O98": 4.1, "Ni113–C124": 3.1, "Ni113–C125": 3.57, "Ni113–C126": 3.26, "Ni113–C127": 2.42, "Ni113–C128": 2.22}, "bonded_neighbours_Å": {"O98": "H102 0.97, Si74 1.64", "O105": "Si81 1.59, Ni113 1.87", "H109": "C124 1.09", "Ni113": "O105 1.87, C114 2.17, C116 2.18, C118 2.19, C115 2.19, C117 2.19, C128 2.22", "C124": "H109 1.09, H129 1.10, C125 1.49, C128 1.50", "C125": "H130 1.08, C126 1.35, C124 1.49", "C126": "H131 1.08, C125 1.35, C127 1.45", "C127": "H132 1.08, C128 1.38, C126 1.45", "C128": "H133 1.08, C127 1.38, C124 1.50, Ni113 2.22"}, "bader_charges_e": {"O98": -1.47, "O105": -1.5, "H109": 0.08, "Ni113": 0.97, "C124": 0.03, "C125": -0.01, "C126": -0.04, "C127": -0.08, "C128": -0.12}, "moments_muB": {"cell": 2.0, "Ni113": 1.37, "O105": 0.11}, "gap_eV": {"r²SCAN+rVV10": 1.14, "HSE06-D3(BJ)": 2.85}, "dipole_e_Å": 0.68}, {"state": "the surface after the step", "is": "a minimum", "lengths_Å": {"Ni113–O105": 1.79, "Ni113–O98": 4.06}, "stiff_vibrations_per_cm": [3692], "bonded_neighbours_Å": {"O98": "H102 0.97, Si74 1.64", "O105": "Si81 1.61, Ni113 1.79", "Ni113": "O105 1.79, C115 2.10, C116 2.10, C114 2.12, C117 2.12, C118 2.13"}, "bader_charges_e": {"O98": -1.46, "O105": -1.46, "Ni113": 0.93}, "moments_muB": {"cell": 2.0, "Ni113": 1.41, "O105": 0.14}, "gap_eV": {"r²SCAN+rVV10": 2.02, "HSE06-D3(BJ)": 3.74}, "band_edges_from_the_vacuum_eV": {"r²SCAN+rVV10": {"highest_filled": -5.78, "lowest_empty": -3.76}, "HSE06-D3(BJ)": {"highest_filled": -6.52, "lowest_empty": -2.78}}, "dipole_e_Å": 0.46}, {"state": "the leaving gas", "is": "a molecule of C₅H₆", "lengths_Å": {"H109–C124": 1.1}, "bonded_neighbours_Å": {"H109": "C124 1.10", "C124": "H109 1.10, H129 1.10, C125 1.50, C128 1.50", "C125": "H130 1.08, C126 1.35, C124 1.50", "C126": "H131 1.08, C125 1.35, C127 1.46", "C127": "H132 1.08, C128 1.35, C126 1.46", "C128": "H133 1.08, C127 1.35, C124 1.50"}, "bader_charges_e": {"H109": 0.03, "C124": 0.02, "C125": -0.05, "C126": -0.04, "C127": -0.04, "C128": -0.05}, "homo_lumo_gap_eV": {"r²SCAN+rVV10": 4.15, "HSE06-D3(BJ)": 5.0}}]}, "structures": {"about": "Positions in Å of the reacting groups and the atoms that hold them, with the vacuum along +z. The slab is periodic in its plane, so two bonded atoms may be printed a cell apart. The minima and saddles are r²SCAN+rVV10's.", "the path's start": "Si74 1.23 10.65 12.36; Si81 5.01 12.20 12.74; O98 1.45 11.38 13.81; H102 2.35 11.32 14.16; O105 4.67 11.48 14.16; H109 4.99 10.58 14.28; Ni113 4.53 14.94 17.07; C114 4.25 16.52 15.63; C115 5.18 16.97 16.60; C116 6.31 16.11 16.56; C117 6.07 15.12 15.56; C118 4.80 15.38 14.99; H119 3.28 16.96 15.41; H120 5.05 17.81 17.27; H121 7.18 16.17 17.19; H122 6.73 14.31 15.30; H123 4.33 14.81 14.20; C124 4.71 13.14 18.25; C125 3.61 13.00 17.37; C126 2.66 14.02 17.67; C127 3.18 14.79 18.74; C128 4.44 14.25 19.10; H129 5.60 12.53 18.26; H130 3.53 12.27 16.57; H131 1.73 14.20 17.15; H132 2.70 15.65 19.20; H133 5.09 14.62 19.88", "saddle 1": "Si74 1.24 10.63 12.35; Si81 5.06 12.20 12.76; O98 1.35 11.42 13.77; H102 2.06 11.20 14.39; O105 4.82 11.62 14.25; H109 4.88 10.68 14.44; Ni113 4.29 13.04 16.55; C114 3.78 15.11 16.26; C115 4.49 15.00 17.48; C116 5.78 14.48 17.19; C117 5.88 14.28 15.79; C118 4.64 14.68 15.21; H119 2.77 15.46 16.13; H120 4.11 15.22 18.47; H121 6.55 14.25 17.92; H122 6.72 13.87 15.26; H123 4.38 14.66 14.16; C124 4.39 10.37 17.02; C125 3.17 10.25 16.34; C126 2.31 11.27 16.79; C127 2.99 12.02 17.79; C128 4.31 11.46 17.92; H129 5.26 9.74 16.88; H130 2.94 9.50 15.59; H131 1.29 11.44 16.48; H132 2.53 12.73 18.46; H133 5.01 11.68 18.71", "saddle 2": "Si74 1.26 10.61 12.34; Si81 5.08 12.23 12.86; O98 1.36 11.41 13.76; H102 1.98 11.09 14.43; O105 4.87 11.77 14.38; H109 4.83 10.69 15.08; Ni113 4.58 12.97 15.92; C114 3.84 15.00 16.05; C115 4.45 14.68 17.29; C116 5.81 14.38 17.05; C117 6.06 14.53 15.66; C118 4.84 14.92 15.04; H119 2.81 15.25 15.88; H120 3.95 14.65 18.25; H121 6.54 14.07 17.79; H122 6.99 14.32 15.16; H123 4.68 15.07 13.98; C124 4.65 9.95 16.19; C125 3.25 9.77 15.96; C126 2.55 10.78 16.60; C127 3.48 11.57 17.34; C128 4.77 11.04 17.14; H129 5.39 9.16 16.11; H130 2.83 9.01 15.31; H131 1.48 10.94 16.58; H132 3.21 12.32 18.07; H133 5.67 11.31 17.68", "the path's end": "Si74 1.30 10.65 12.33; Si81 5.02 12.25 12.86; O98 1.52 11.40 13.77; H102 2.41 11.30 14.15; O105 4.69 11.73 14.33; H109 5.59 9.84 15.70; Ni113 4.75 12.81 15.86; C114 3.91 14.78 16.19; C115 4.61 14.40 17.36; C116 5.97 14.21 17.02; C117 6.12 14.51 15.63; C118 4.85 14.88 15.13; H119 2.85 14.99 16.11; H120 4.18 14.24 18.34; H121 6.76 13.89 17.68; H122 7.03 14.41 15.06; H123 4.61 15.10 14.10; C124 4.88 9.79 16.54; C125 3.50 9.47 16.07; C126 2.64 10.41 16.52; C127 3.38 11.41 17.27; C128 4.72 11.09 17.27; H129 5.26 9.02 17.23; H130 3.28 8.63 15.44; H131 1.58 10.45 16.33; H132 2.92 12.21 17.84; H133 5.46 11.50 17.94"}, "run_times": ["search for the step's paths with the learned potential PET-MAD and D3(BJ) (133 atoms): 5,982 s on 16 vCPUs (AMD EPYC).", "first guesses at the step's saddles with the learned potential PET-MAD and D3(BJ) (133 atoms): 535 s on 16 vCPUs (AMD EPYC).", "searches for saddles and their ends with a learned potential, and not DFT, 3 runs (133 atoms): 39 to 257 s each on one shared H100.", "turning groups about their bonds, with no energies: 2 s on 4 vCPUs (Intel Xeon).", "relaxations with a learned potential, and not DFT, 2 runs (122 to 133 atoms): 31 to 49 s each on one shared H100.", "checks of the proposed structures with the learned potential PET-MAD and D3(BJ), 2 runs (133 atoms): 55 to 1,105 s each on 8 vCPUs (AMD EPYC).", "r²SCAN+rVV10 relaxation in our DFT code, with the learned potential PET-MAD choosing the steps, 11 runs (112 to 133 atoms): 40 to 1,005 s each on 16 vCPUs (AMD EPYC, Intel Xeon).", "r²SCAN+rVV10 single point in our DFT code, with a search for lower electronic states, 16 runs (112 to 133 atoms): 43 to 524 s each on 16 vCPUs (AMD EPYC, AMD EPYC 9755, Intel Xeon).", "r²SCAN+rVV10 relaxation of a molecule in our DFT code, with the learned potential PET-MAD choosing the steps (21 atoms): 54 s on 16 vCPUs (AMD EPYC).", "r²SCAN+rVV10 single point of a molecule in our DFT code, with a search for lower electronic states (21 atoms): 27 s on 16 vCPUs (AMD EPYC).", "r²SCAN+rVV10 search for saddles and their ends in our DFT code, with the learned potential PET-MAD choosing the steps, 3 runs (133 atoms): 2,396 to 9,620 s each on 16 vCPUs (AMD EPYC, Intel Xeon).", "search for the lowest product with the learned potential PET-MAD and D3(BJ) (133 atoms): 596 s on 16 vCPUs (AMD EPYC).", "r²SCAN+rVV10 relaxation of a molecule in our DFT code, with the learned potential PET-MAD choosing the steps, 2 runs (11 atoms): 18 to 70 s each on 8 vCPUs (AMD EPYC, Intel Xeon).", "r²SCAN+rVV10 single point of a molecule in our DFT code, with a search for lower electronic states, 2 runs (11 atoms): 28 to 88 s each on 8 vCPUs (AMD EPYC, Intel Xeon).", "rev-vdW-DF2 single point in our DFT code, with a search for lower electronic states, 2 runs (112 to 122 atoms): 34 to 116 s each on 16 vCPUs (AMD EPYC, Intel Xeon 6975P-C).", "RPBE single point in our DFT code, with a search for lower electronic states, 2 runs (112 to 122 atoms): 29 to 52 s each on 16 vCPUs (AMD EPYC).", "HSE06-D3(BJ) single point in our DFT code, with a search for lower electronic states (122 atoms): 22 s on one H100.", "ωB97M-V single point in our DFT code, with a search for lower electronic states (122 atoms): 48 s on one H100.", "rev-vdW-DF2 single point of a molecule in our DFT code, with a search for lower electronic states (21 atoms): 41 s on 16 vCPUs (Intel Xeon).", "RPBE single point of a molecule in our DFT code, with a search for lower electronic states (21 atoms): 28 s on 16 vCPUs (AMD EPYC).", "HSE06-D3(BJ) single point of a molecule in our DFT code, with a search for lower electronic states (21 atoms): 16 s on one H100.", "rev-vdW-DF2 single point of a molecule in our DFT code, with a search for lower electronic states (11 atoms): 45 s on 8 vCPUs (Intel Xeon).", "RPBE single point of a molecule in our DFT code, with a search for lower electronic states (11 atoms): 26 s on 8 vCPUs (Intel Xeon).", "HSE06-D3(BJ) single point of a molecule in our DFT code, with a search for lower electronic states (11 atoms): 54 s on 8 vCPUs (Intel Xeon).", "HSE06-D3(BJ) single point in our DFT code, with a search for lower electronic states (112 atoms): 18 s on one H200.", "rev-vdW-DF2 single points on 5 structures in our DFT code, with a search for lower electronic states (133 atoms): 791 s on 16 vCPUs (AMD EPYC).", "RPBE single points on 5 structures in our DFT code, with a search for lower electronic states (133 atoms): 470 s on 16 vCPUs (AMD EPYC).", "HSE06-D3(BJ) single points on 5 structures in our DFT code, with a search for lower electronic states (133 atoms): 93 s on one H100.", "r²SCAN+rVV10 force constants by finite differences in our DFT code, 7 runs (21 to 133 atoms): 234 to 3,598 s each on 16 vCPUs (AMD EPYC, Intel Xeon).", "r²SCAN+rVV10 force constants by finite differences in our DFT code (11 atoms): 562 s on 8 vCPUs (Intel Xeon)."]}